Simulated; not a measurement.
{"formula": "PaH2Te", "space_group": "Pmmn", "property": "orbital make-up of the electronic states", "method": {"name": "r²SCAN, with Löwdin's projections of the states", "program": "our DFT code", "known_error": "In our tests on 61 crystals, our DFT code and VASP agreed within 0.05 eV on a centre and 1 point on a share nine times in ten, but another choice of orbitals often changes a share by 10 to 60% of itself, and typically moves a centre by 0.1 eV, or by 0.3 for an early metal's d and 0.7 for a metal's p."}, "notes": ["Our DFT code projects the states on free atoms' orbitals, made orthogonal by Löwdin's method, and our own script averages over energy, so counts and shares are approximate.", "A shell's centre is the mean energy of the middle 80% of its filled states, over all its element's atoms, and its marks are the means around their 10% and 90% points. Its count includes its share of the bonds, so a formally empty shell has one too.", "Energies are from the Fermi level, and states are counted down to −12 eV, or −17 for Pa 6d, Te 5s and Te 5p. A shell may have gaps between its marks, so its centre is a mean and needn't be a level. Weight in a distant band can pull a mark far out, and the centre too.", "In reality the 5f states of Pa are much changed by spin–orbit coupling and by correlation, which are left out, so their figures are only a rough guide.", "Densities of states are of both spins, and are converged to about 5%, except beside narrow peaks and in dips. Those at the Fermi level are averaged over about 0.1 eV, so beside a steep edge they take in its tail.", "The rest of the states lies in shells that aren't named, such as most elements' outer s, or in no orbital, as between the atoms. Most metals' empty p shells aren't projected on, so their neighbours' counts and shares take in part of that weight.", "The d shell of Pa is wide enough to take in part of the neighbours' states, so its weight in the filled states and at the Fermi level can be too high.", "These states are calculated without spin–orbit coupling, which would split Te 5p.", "The remaining notes are on the crystal's structure and ground state.", "Few compounds of Pa have been made, so a missing competing phase is likelier than usual.", "A partly filled 5f shell has several states in r²SCAN, and a calculation can end in one that is up to 0.1 eV per atom above the lowest, with another gap and another ranking of the magnetic orders. In our tests, r²SCAN's volumes for metals with moments on uranium, plutonium or americium ran from 6% too small to 15% too large.", "The ground state's moments on protactinium are the spins alone, without the orbital moments that spin–orbit coupling brings. The real moments on protactinium, and their order, may be quite different, and in many such metals they vanish.", "DFT can miss strong correlation in the 5f bands of protactinium, so the real states at the Fermi level may be quite different.", "r²SCAN can give a metal moments that are too large, or that the real one lacks, and can choose the wrong order."], "caution": "The crystal's structure or ground state is in some doubt; see the notes after the results.", "values": {"filled_shells": {"Pa 6d": {"electrons_per_atom": 2.7, "centre_eV": null, "lower_mark_eV": null, "upper_mark_eV": -2.2}, "Pa 5f": {"electrons_per_atom": 1.9, "centre_eV": -1.55, "lower_mark_eV": -4.3, "upper_mark_eV": -0.3}, "H 1s": {"electrons_per_atom": 1.0, "centre_eV": -5.01, "lower_mark_eV": -6.7, "upper_mark_eV": -2.9}, "Te 5s": {"electrons_per_atom": 1.6, "centre_eV": -11.79, "lower_mark_eV": -12.4, "upper_mark_eV": -10.0}, "Te 5p": {"electrons_per_atom": 4.1, "centre_eV": -3.23, "lower_mark_eV": -5.6, "upper_mark_eV": -1.9}}, "states_at_the_fermi_level_per_eV_per_atom": 0.088, "mean_states_per_eV_per_atom_in_ranges_from_the_fermi_level": {"−1.5 to 0 eV": 0.19, "−0.3 to 0 eV": 0.24, "0 to 0.3 eV": 0.26, "0 to 1.5 eV": 1.65}, "shares_at_the_fermi_level_percent": {"Pa 5f": 85, "Pa 6d": 12, "Te 5p": 2, "the rest": 1}, "states_at_the_fermi_level_per_eV_per_atom_of_its_element": {"Pa 6d": 0.041, "Pa 5f": 0.3, "H 1s": 0.0, "Te 5s": 0.0, "Te 5p": 0.006}}, "structure": {"origin_choice": 2, "cell": {"a": 3.893, "b": 6.058, "c": 5.287}, "sites": [["Pa", "2a", 0.25, 0.25, 0.1214], ["H", "4e", 0.25, 0.5589, 0.8965], ["Te", "2b", 0.25, 0.75, 0.3782]], "relaxed_in": "r²SCAN", "starting_structure": "a guess, made by putting other elements into another crystal's structure, and relaxing or resizing it with learned potentials"}, "ground_state": {"method": "r²SCAN", "program": "our DFT code", "energy_above_hull_meV_per_atom": 0, "magnetic_order": "ferromagnetic", "kind_of_order_is_decided_in_this_method": false}, "notes_on_the_results": {"notes": ["Part of Pa 6d lies far down, among the s bands, which pull its lower mark down to −9.2 eV, and can pull its centre too, which comes out at −4.67 eV, so neither is given as a value.", "Within 1.5 eV of the Fermi level the density of states, per eV and atom and averaged over about 0.1 eV, is highest (3.00) at +0.90 eV. Unaveraged, it is under 0.002, as in a gap or a very light band, from about −0.88 to −0.63 eV.", "The remaining notes are on the crystal's structure and ground state.", "The magnetic order is undecided, since the lowest states are too close to rank with confidence.", "The ground state's bands, in r²SCAN, touch or overlap only slightly, and that functional can close a real gap.", "Spin–orbit coupling takes the ground state's density of states at the Fermi level from 0.09 to 0.13 per eV per atom."]}, "run_times": {"this_property": ["Our DFT code, r²SCAN single point with density of states (8 atoms, 378 k-points, 2,431-point k-mesh for the density of states, spin-polarised): 59 s on 16 vCPUs (Intel Xeon)."]}}